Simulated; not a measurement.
{"formula": "KTlPo2", "space_group": "I4/mcm", "property": "relaxed structure and formation energy", "method": {"name": "r²SCAN+rVV10", "program": "our DFT code", "known_error": "On compounds with a large volume per atom in our tests, it missed measured formation enthalpies by 0.06 eV per atom and volumes by 1.7% on average."}, "notes": ["A learned potential took the relaxation's first steps, and DFT finished it. No distortion of lower symmetry was looked for, except any that an order of spins or orbitals brings, so the crystal may be unstable against one.", "The values with spin–orbit coupling rest on a further run, with no atom moved. All the others leave it out. In our tests on six compounds, our DFT code and VASP differed by 0.01 eV per atom on average in the coupling's effect on the formation energy.", "The hull is built from a list of measured and predicted phases of these elements, in the same method. Most of those were relaxed by a learned potential and then loosely by DFT, which in a few left the potential's cell as it was.", "Without spin–orbit coupling, which lowers free atoms of Tl, Pb, Bi and Po, the cohesive energy is too high.", "The density takes Po's mass number as 209.", "The states at the Fermi level are averaged over about 0.1 eV.", "Our list of phases has no other structure of this formula, so none was compared.", "Nearly all the compounds of Po from which the hull is built are copies of like elements' compounds, so a missing competing phase is likelier than usual.", "Polonium has no stable isotope, so this crystal is radioactive."], "structure": {"cell": {"a": 8.802, "c": 7.499}, "sites": [["K", "4a", 0, 0, 0.25], ["Tl", "4b", 0, 0.5, 0.25], ["Po", "8h", 0.1883, 0.6883, 0]], "relaxed_in": "r²SCAN+rVV10", "before_relaxation": {"source": "a guess, made by putting other elements into another crystal's structure, with its cell estimated from like compounds, by learned potentials and a fit to DFT's volumes", "space_group": "I4/mcm", "cell": {"a": 8.834, "c": 7.612}, "sites": [["K", "4a", 0, 0, 0.25], ["Tl", "4b", 0, 0.5, 0.25], ["Po", "8h", 0.1876, 0.6876, 0]]}}, "values": {"formation_energy_eV_per_atom": -0.527, "energy_above_hull_meV_per_atom": 41, "cohesive_energy_eV_per_atom": 2.57, "band_gap_eV": 0.0, "states_at_fermi_level_per_eV_per_atom": 0.04, "unenhanced_sommerfeld_coefficient_mJ_per_K2_per_mol_of_atoms": 0.1, "density_g_per_cm3": 7.56, "volume_Å3_per_atom": 36.31, "magnetic_order": "none", "formation_energy_with_spin_orbit_eV_per_atom": -0.504, "band_gap_with_spin_orbit_eV": 0.0, "states_at_fermi_level_with_spin_orbit_per_eV_per_atom": 0.12, "dimensions_of_bonding": 3, "is_polar": false, "nearest_neighbours_Å": {"Tl–Po": 3.0, "K–Po": 3.71}, "neighbours": {"K": "8 Po at 3.71 Å and 2 K at 3.75 Å", "Tl": "4 Po at 3.00 Å [tetrahedron, angles 103 to 113°]", "Po": "2 Tl at 3.00 Å (77° apart) and 4 K at 3.71 Å"}, "shortest_distances_of_other_pairs_Å": {"Tl–Tl": 3.75}, "lowest_mixture_of_other_formulas": [{"formula": "K2Po3", "space_group": "Pnma", "share_of_atoms": 0.5, "formation_energy_eV_per_atom": -0.755, "structure_is_by_analogy": true}, {"formula": "Tl5Po3", "space_group": "I4/mcm", "share_of_atoms": 0.4, "formation_energy_eV_per_atom": -0.255, "structure_is_by_analogy": true}, {"formula": "KPo", "space_group": "Pbam", "share_of_atoms": 0.1, "formation_energy_eV_per_atom": -0.887, "structure_is_by_analogy": true}], "energy_above_that_mixture_meV_per_atom": 41}, "notes_on_the_results": {"notes": ["The formation energy is relative to bcc K, hcp Tl and simple cubic Po.", "The relaxed crystal is itself among the listed phases, one built by analogy with a form of KInTe₂.", "No moments survive from a start with parallel spins.", "It has no gap, as the valence and conduction bands overlap, by at least 0.36 eV.", "With spin–orbit coupling it has no gap, as the valence and conduction bands overlap by at least 0.66 eV. Without it there is none, as they overlap by at least 0.36 eV. The two overlaps come from different k-points, so a change in them needn't all be the coupling's."]}, "run_times": {"relaxation_and_ground_state": ["The learned potential PET-MAD, first guess at the structure, which DFT may not use (8 atoms): 14 s on 4 vCPUs (AMD EPYC).", "Our DFT code, r²SCAN+rVV10 single point, 3 runs (8 atoms): from 13 s (45 k-points, light settings) to 56 s (32 k-points, spin-polarised) on 4 vCPUs (Intel Xeon), summing to 91 s.", "Our DFT code, r²SCAN+rVV10 relaxation, 2 runs (8 atoms, 5×5×5 k-mesh): 31 s (5 steps) and 2.4 min (14 steps) on 16 vCPUs (Intel Xeon).", "Our DFT code, r²SCAN+rVV10 single point with band energies, 2 runs (8 atoms, 5×5×5 k-mesh): 14 s (bands at 51 k-points) and 29 s (bands at 249 k-points) on 16 vCPUs (Intel Xeon).", "Our DFT code, r²SCAN+rVV10 single point with band energies (8 atoms, 5×5×5 k-mesh, bands at 6 k-points): 16 s on 4 vCPUs (Intel Xeon).", "Our DFT code, r²SCAN+rVV10 single point with density of states (8 atoms, 4×4×4 k-mesh, 8×8×8 k-mesh for the density of states): 58 s on 4 vCPUs (Intel Xeon).", "Our DFT code, r²SCAN+rVV10+SOC single point with density of states (8 atoms, 4×4×4 k-mesh, 8×8×8 k-mesh for the density of states): 87 s on 16 vCPUs (Intel Xeon).", "Our DFT code, r²SCAN+rVV10+SOC single point with band energies (8 atoms, 4×4×4 k-mesh, bands at 10 k-points): 37 s on 16 vCPUs (Intel Xeon).", "Together these used 1.7 vCPU-hours."]}}